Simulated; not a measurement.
{"formula": "K4Rh3IrS8", "space_group": "R-3m", "property": "Mössbauer parameters", "of": {"nucleus": "193Ir"}, "method": {"name": "r²SCAN", "program": "dft", "known_error": "These runs use's own PAW data, which differ from the ground state's."}, "notes": ["Spin–orbit coupling is left out, which can move the gradients at and beside Ir. In our tests it moved some heavy elements' by next to nothing, and Bi's in Bi₂Se₃ by over half.", "The remaining notes are on the crystal's structure and ground state.", "The gap in r²SCAN is typically 20 to 30% too narrow, by our tests."], "structure": {"cell": {"a": 7.376, "c": 20.332}, "sites": [["K", "3a", 0, 0, 0], ["K", "9e", 0.5, 0, 0], ["Rh", "9d", 0.5, 0, 0.5], ["Ir", "3b", 0, 0, 0.5], ["S", "6c", 0, 0, 0.2231], ["S", "18h", 0.1664, 0.8336, 0.556]], "relaxed_in": "r²SCAN", "starting_structure": "a calculated one from the Alexandria database"}, "values": {"sites": {"Ir": {"isomer_shift_mm_per_s": -0.87, "quadrupole_splitting_mm_per_s": 1.35, "Vzz_1e21_V_per_m2": 8.75, "asymmetry": 0, "Vzz_axis": "along c"}}}, "ground_state": {"method": "r²SCAN", "program": "dft", "energy_above_hull_meV_per_atom": 0, "magnetic_order": "none"}, "notes_on_the_results": {"notes": ["The parameters are for atoms at rest. Velocities are for the γ ray of 73 keV. The splitting has the sign of eQVzz, for the ground level's tabulated quadrupole moment Q of +751 mb (Stone, IAEA, INDC(NDS)-0833, 2021).", "By Löwdin's projections in the DFT code, Ir's d orbitals hold 7.84 electrons, and dxy + dx²−y² − (dxz + dyz)/2 − dz² is −0.16, with z along the axis of Vzz. These counts move charge from anions to cations, so they compare only between sites with like neighbours, and to about 0.03 electron. A positive imbalance makes Vzz more positive, but uneven p orbitals, which aren't counted, often outweigh it.", "The isomer shift is against Ir metal, from the density at the nucleus by a straight line that is fitted to the measured shifts of 7 sites. So few sites make the known error itself unsure, and five of them are complex ions, which we calculated in salts of our own choice."]}, "run_times": {"this_property": ["r²SCAN single point with electric field gradients (16 atoms, 5×5×5 k-mesh): 17 s on 4 vCPUs (Intel Xeon).", "r²SCAN single point (16 atoms, 5×5×5 k-mesh): 21 s on 4 vCPUs (Intel Xeon).", "Together these used 2.5 vCPU-minutes."]}}